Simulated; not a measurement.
{"formula": "ZrFe2", "space_group": "Fd-3m", "property": "the elastic constants, and the bulk, shear and Young's moduli", "method": {"name": "small strains, starting from the crystal as relaxed in BEEF-vdW", "program": "VASP 6.6.1", "run_in": "BEEF-vdW", "as_run": ["VASP strained the relaxed crystal, in BEEF-vdW."], "in_general": "The cell is strained slightly along each independent direction, its atoms are relaxed, and the elastic constants are read from the stresses, in the ground state's own method and magnetic order. The moduli are Hill's means for a dense polycrystal at 0 K. They say how a perfect crystal gives at first, and nothing of when it yields or breaks. Our DFT code, VASP or ABINIT gives the forces and stresses, and our own scripts fit the constants to them. Outside our DFT code they also relax the atoms, and they correct VASP's stress for its cutoff."}, "notes": ["VASP strained the relaxed crystal, in BEEF-vdW."], "values": {"bulk_modulus_in_GPa": 139, "shear_modulus_in_GPa": 73, "Young's_modulus_in_GPa": 186}, "structure": {"origin_choice": 2, "cell": {"a": 7.078}, "sites": [["Zr", "8a", 0.125, 0.125, 0.125], ["Fe", "16d", 0.5, 0.5, 0.5]], "relaxed_in": "BEEF-vdW", "starting_structure": "a measured one from the Crystallography Open Database"}, "notes_on_the_results": {"notes": ["Elastic constants in GPa (atoms relaxed under strains of about 2%): C₁₁ = 217, C₁₂ = 101, C₄₄ = 84.2.", "A polycrystal, by Hill's mean: bulk modulus 139 GPa, shear modulus 72.8 GPa, Young's modulus 186 GPa, Poisson's ratio 0.28."]}, "run_times": {"this_calculation": ["The learned potential PET-OMat, finite-difference Hessian to precondition DFT's relaxation, 3 runs (6 atoms): 1 to 10 s each on 4 vCPUs (Intel Xeon), summing to 21 s.", "VASP, BEEF-vdW relaxation in a fixed cell for the elastic constants, 3 runs (6 atoms, 14×14×14 k-mesh, spin-polarised): from 6.0 min (1 step) to 24 min (3 steps) on 16 vCPUs, summing to 53 min.", "Together these used 14 vCPU-hours."]}}